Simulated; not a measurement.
{"formula": "V2O3(SeO3)2", "space_group": "P2_1/c", "property": "point defect", "of": {"defect": "interstitial H"}, "method": {"name": "r²SCAN+rVV10 supercell at one k-point, searched from several starting structures in PBEsol, corrected for its size, and set against HSE06's band edges", "program": "VASP 6.6.1, with our DFT code for the band edges and the permittivity, and pydefect 0.10.1 for the correction"}, "notes": ["Charges from +1 to −1 were calculated, in a supercell of 104 atoms whose images lie 9.9 Å apart. There, at one mean-value k-point, away from Γ, VASP relaxed eleven defect structures with PBEsol, and then, with r²SCAN+rVV10, the best at each charge that the defect held. A relaxation stops, often at its first step in the second functional, once it is predicted to gain under 4 meV more in the first or 8 meV in the second, and that gain is counted. One that runs out of steps may have up to 50 meV left. The size correction (after Kumagai and Oba) uses a static permittivity of 5 to 26 by axis.", "Only its likeliest places were calculated, so a lower one may have been missed. Only the nearest neighbours are listed, so longer bonds may be left out. In such a compound of V, HSE06's gap may be too wide as well as too narrow, and the levels' depths err with it. The edges' error also passes into the formation energies of charged states, and of those with a shallow or localised carrier.", "The remaining notes are on the crystal's structure and ground state.", "In our tests on thirteen oxides of pentavalent V, the gap in r²SCAN was from 13% narrower than the measured one to 30% wider, and more often wider."], "caution": "The crystal's structure or ground state is in some doubt; see the notes after the results.", "values": {"host_band_gap_eV": 3.3, "stable_charges": [1, 0], "further_charges_may_be_stable": true, "transition_levels": [{"charges": "+1/0", "above_valence_band_eV": 2.4, "below_conduction_band_eV": 0.9, "kind": "electron localised at the defect"}], "formation_energy_with_fermi_level_at_valence_band_top_eV": {"+1": -1.9, "0": 0.5}, "formation_energy_with_fermi_level_in_mid_gap_eV": -0.25, "growth_for_these_energies": {"favours_the_defect": "most", "chemical_potentials_from_elements_at_0_K_eV": {"H": -1.01}, "in_equilibrium_with": ["elemental Se", "solid V₂O₅ from our own calculations", "solid H₂O from the Materials Project"]}, "unpaired_electrons": {"+1": 0, "0": 1}, "capture_of_a_carrier": {"charge_before": 0, "captures": "hole", "zero_phonon_line_eV": 2.4, "relaxation_energy_eV": 0.65, "mean_phonon_energy_meV": 82, "huang_rhys_factor": 7.9, "classical_barrier_to_nonradiative_capture_eV": 1.18, "emission_peak_if_radiative_eV": 1.75, "emission_width_at_300_K_eV": 0.57}}, "structure": {"cell": {"a": 7.046, "b": 7.008, "c": 13.91, "beta": 101.2}, "sites": [["V", "4e", 0.0385, 0.1688, 0.4253], ["V", "4e", 0.388, 0.1286, 0.6313], ["Se", "4e", 0.0435, 0.72, 0.3581], ["Se", "4e", 0.4016, 0.6787, 0.6266], ["O", "4e", 0.0643, 0.537, 0.8412], ["O", "4e", 0.0918, 0.6967, 0.4829], ["O", "4e", 0.1708, 0.1707, 0.8932], ["O", "4e", 0.1864, 0.0618, 0.5305], ["O", "4e", 0.2023, 0.7355, 0.1656], ["O", "4e", 0.2025, 0.1924, 0.1654], ["O", "4e", 0.4672, 0.0974, 0.766], ["O", "4e", 0.4717, 0.7281, 0.4073], ["O", "4e", 0.4924, 0.1029, 0.3867]], "relaxed_in": "r²SCAN+rVV10", "starting_structure": "a calculated one from the Materials Project"}, "ground_state": {"method": "r²SCAN+rVV10", "program": "our DFT code", "energy_above_hull_meV_per_atom": 0, "magnetic_order": "none"}, "notes_on_the_results": {"notes": ["Aligned by the mean electrostatic potential, HSE06's valence-band top lies 0.55 eV below r²SCAN+rVV10's, and its conduction-band bottom 0.56 eV above r²SCAN+rVV10's, whose gap is 2.20 eV with the supercell's settings. Unless it is said below, a deep level stays put while those edges move, so its depth changes by that edge's shift.", "At the level (+1/0) the electron is localised on a single V (one with 6 O neighbours). Its energy is taken from the orbital that it fills, in the distorted cell with that orbital empty, since r²SCAN would spread it out, and moves with the conduction-band bottom from r²SCAN to HSE06. It isn't known whether the defect can turn negative, since no starting structure put a second electron into the first one's distortion.", "At a charge of +1, it has 1 O at 0.98 Å. At a charge of 0 the defect has the localised electron. 76% of its orbital is on one V, with 8% on another V nearby. The first V's 6 bonds to O, of 1.60 to 2.31 Å, lengthen by between 0.00 and 0.12 Å. Farther out, one H at 2.65 Å moves most, by 0.25 Å.", "From H₂ gas at 1000 K and 1 bar, whatever else that would form, H⁺ costs −2.20 eV with the Fermi level at the valence-band top.", "At a charge of 0 the defect can capture a hole from the valence-band top, which frees 2.40 eV. The atoms then move, by 2.4 amu^½ Å in mass-weighted distance, and give 0.65 eV to phonons, so the emission peaks at 1.75 eV. Of that relaxation, 0.22 eV is the correction for the cell's size, mostly for the ions' polarisation beyond it. The motion and its forces are only those within the cell. By the forces that set off that motion, the phonons' mean energy is 82 meV, and so the Huang–Rhys factor is 7.9. That makes the band 0.54 eV wide at half its height in the cold, and 0.57 eV at 300 K. The two states' parabolas cross 1.2 eV up, which is the classical barrier to capture without light. Any error in HSE06's gap passes into these energies. Stiff modes rule the phonons' mean energy, so the Huang–Rhys factor is a lower bound. The hole is taken from its band's edge, though by this method it first traps itself in this crystal, by 0.55 eV, which would lower the zero-phonon line by as much. In our tests in GaN, this method's emission peaks were 0.15 to 0.9 eV too low.", "By this method an electron also traps itself in the perfect crystal, by 0.43 eV, so no more than the rest of its depth binds it to the defect.", "H₂ and O₂ are taken as no richer than at 1000 K and 1 bar, and all else is at 0 K. Steam and hydrogen's other gaseous compounds are counted only as solids at 0 K, so in a crystal that hydrogen reduces easily the true formation energy is higher. With the Fermi level less than 1.90 eV above the valence-band top its energy is below zero, so it would form until it had pushed the Fermi level back.", "The remaining notes are on the crystal's structure and ground state.", "Learned potentials relaxed some other structures of this formula and put them higher, and DFT didn't calculate them, so one may still be lower."], "on_the_method": {"known_error": "This sort of defect wasn't checked systematically, but donors' levels deeper than 0.1 eV were 0.4 eV from measured ones on average, and anion vacancies' 0.6 eV; formation energies were 0.5 eV off for Schottky and Frenkel pairs, nearly all in halides, and a like calculation of neutral oxygen vacancies was 0.8 eV off."}}, "run_times": {"this_property": ["Our DFT code, r²SCAN single point, 2 runs (52 atoms): 10 s (18 k-points) and 24 s (72 k-points) on 16 vCPUs (AMD EPYC).", "Our DFT code, r²SCAN single point with band energies, 3 runs (52 atoms): from 13 s (18 k-points, bands at 5 k-points) to 37 s (18 k-points, bands at 66 k-points) on 16 vCPUs (AMD EPYC), summing to 64 s.", "Our DFT code, HSE06 single point (52 atoms, 18 k-points): 4.8 min on 32 vCPUs (AMD EPYC).", "Our DFT code, r²SCAN DFPT Γ-point phonons, permittivity and Born charges with their ground state (52 atoms, 24 k-points, further k-points of its own for the field's response): 5.8 min on 16 vCPUs (AMD EPYC).", "pydefect, finite-size charge corrections, 15 runs: 2 to 4 s each on 4 vCPUs (AMD EPYC), summing to 46 s.", "Its runs, timed or not, include those on the perfect crystal, and any on an element, but not those behind its hull of competing phases."]}}